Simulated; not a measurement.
{"formula": "Cu2MoO4(SeO3)", "space_group": "P2_1/c", "property": "magnetic ordering temperature, exchange couplings and magnons", "method": {"name": "r²SCAN+U+rVV10 (U = 3 eV on Cu and 2.7 eV on Mo) fit to collinear orders' energies, with a classical Monte Carlo", "program": "The DFT code and UppASD 6.0.2", "known_error": "Our tests had too few crystals with such spins to give its error."}, "notes": ["The couplings are from the energies of collinear orders, with the relaxed crystal held. 23 runs were made, in cells of up to 88 atoms. The k-meshes have 8 to 16 points.", "The magnons are from linear spin-wave theory without anisotropy.", "Without a U, this fit gave KCuF₃ five times its measured temperature, so with spins on Cu its temperatures may be far too high.", "The Curie–Weiss temperature is much rougher than an ordering temperature, and can have the wrong sign where couplings compete.", "A coupling's neighbours are the number of such pairs that an atom of its first site has, on average.", "With the same couplings, quantum spins S would have mean-field and Curie–Weiss temperatures (S + 1)/S times as large as these classical ones.", "With a U the couplings and magnons may still be too strong. Classical spins order too low, which can hide that in the temperature.", "An element's sites are numbered as they come in the structure.", "The remaining notes are on the crystal's structure and ground state.", "In our tests on ten oxides and oxychlorides of divalent Cu, the gap in r²SCAN with a U missed measured ones by 0.4 eV on average, and was from 1.0 too narrow to 0.4 too wide.", "r²SCAN+U+rVV10 can choose the wrong magnetic order, or give one to a crystal that really has none."], "caution": "Some of these results are doubtful; see the notes after them.", "structure": {"cell": {"a": 8.065, "b": 8.985, "c": 8.376, "beta": 104.94}, "sites": [["Cu", "4e", 0.1844, 0.0076, 0.4725], ["Cu", "4e", 0.1869, 0.0069, 0.119], ["Mo", "4e", 0.3814, 0.7084, 0.3438], ["Se", "4e", 0.1827, 0.1729, 0.795], ["O", "4e", 0.0635, 0.1144, 0.6067], ["O", "4e", 0.0637, 0.1086, 0.9215], ["O", "4e", 0.113, 0.143, 0.279], ["O", "4e", 0.284, 0.6057, 0.8211], ["O", "4e", 0.3211, 0.6025, 0.1616], ["O", "4e", 0.3301, 0.6082, 0.5051], ["O", "4e", 0.3974, 0.2304, 0.1063]], "relaxed_in": "r²SCAN+U+rVV10 (U = 3 eV on Cu and 2.7 eV on Mo)", "starting_structure": "a measured one from the Crystallography Open Database"}, "values": {"neel_temperature_K": 16, "mean_field_temperature_K": 30, "curie_weiss_temperature_K": -26, "model_keeps_the_order": true, "magnon_bandwidth_meV": 19, "fastest_magnon_speed_km_per_s": 9.6, "slowest_magnon_speed_km_per_s": 0.8, "mean_spins_with_what_they_induce_μB": {"Cu1": 1.0, "Cu2": 1.0}, "chief_couplings": [{"pair": "Cu1–Cu2", "distance_Å": 2.97, "neighbours": 1, "spins": "parallel", "J_meV": 0.98}, {"pair": "Cu1–Cu2", "distance_Å": 4.53, "neighbours": 1, "spins": "opposed", "J_meV": -0.68}, {"pair": "Cu1–Cu2", "distance_Å": 4.78, "neighbours": 1, "spins": "opposed", "J_meV": -2.78}, {"pair": "Cu1–Cu2", "distance_Å": 5.09, "neighbours": 2, "spins": "opposed", "J_meV": 0.06}, {"pair": "Cu1–Cu2", "distance_Å": 5.35, "neighbours": 1, "spins": "parallel", "J_meV": 0.02}, {"pair": "Cu1–Cu2", "distance_Å": 5.41, "neighbours": 1, "spins": "parallel", "J_meV": -0.76}, {"pair": "Cu1–Cu1", "distance_Å": 3.13, "neighbours": 1, "spins": "opposed", "J_meV": 0.03}, {"pair": "Cu1–Cu1", "distance_Å": 4.99, "neighbours": 1, "spins": "opposed", "J_meV": -0.04}, {"pair": "Cu1–Cu1", "distance_Å": 6.04, "neighbours": 2, "spins": "opposed", "J_meV": -2.22}, {"pair": "Cu1–Cu1", "distance_Å": 6.1, "neighbours": 2, "spins": "parallel", "J_meV": 0.22}, {"pair": "Cu2–Cu2", "distance_Å": 3.16, "neighbours": 1, "spins": "opposed", "J_meV": -0.09}, {"pair": "Cu2–Cu2", "distance_Å": 6.05, "neighbours": 2, "spins": "opposed", "J_meV": -1.55}]}, "ground_state": {"method": "r²SCAN+U+rVV10", "program": "dft", "energy_above_hull_meV_per_atom": 19, "magnetic_order": "antiferromagnetic"}, "notes_on_the_results": {"notes": ["They are fitted to E = −Σ J e·e over pairs of unit vectors, so a positive J favours parallel spins. There are 16 couplings, out to 6.1 Å, which take in those of longer bonds. Of the couplings, 3 are too small to tell from none, and taken as none. The fit misses the energies by 0.01 meV per spin, where those energies span 7.5 meV per spin.", "All of one atom's couplings add up to: Cu1 +8.47, Cu2 +6.77 meV. In such a sum each counts as positive where it favours this order. In the model, parallel spins lie 7.2 meV per spin above this order, with the structure held.", "In the model this order is stable against every small turn, so no spiral, canting or other order lies lower.", "In one direction its order has next to no stiffness, since its layers or chains are hardly coupled or since couplings cancel, and a lone layer or chain of such spins never quite orders. So the Monte Carlo's figure is only an estimate: the temperature at which the order spreads across the finite sample that was simulated, or across one of its layers. Whether and where the real crystal orders would depend on its anisotropy and on quantum fluctuations, which are left out."]}, "run_times": {"this_property": ["r²SCAN+U+rVV10 single point, 23 runs (spin-polarised): from 24 s (44 atoms, 16 k-points) to 1.9 min (88 atoms, 12 k-points) on 16 vCPUs (AMD EPYC), summing to 23 min.", "UppASD, classical Heisenberg Monte Carlo temperature scan with the model's ground state and spin waves (8 spins and 46 couplings per cell, supercells of some thousands of spins): 34 s on 16 vCPUs (AMD EPYC).", "Together these used 6.2 vCPU-hours."]}}